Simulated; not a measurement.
{"formula": "Sc3Ta2C4", "space_group": "C2/m", "property": "relaxed structure and formation energy", "method": {"name": "r²SCAN", "program": "dft", "known_error": "On alloys and other crystals with few anions or none in our tests, it missed measured formation enthalpies by 0.05 eV per atom and volumes by 1.5% on average. Its competing phases and elements may have used any of our builds. Put on one zero, their energies agreed within 0.13 meV per atom in nine of ten, but about one magnetic run in fifty ended in another state."}, "notes": ["A learned potential took the relaxation's first steps, and DFT finished it. No distortion of lower symmetry was looked for, except any that an order of spins or orbitals brings, so the crystal may be unstable against one.", "The values with spin–orbit coupling rest on a further run, with no atom moved. All the others leave it out.", "The hull is built from a list of measured and predicted phases of these elements, in the same method. Most of those were relaxed by a learned potential and then loosely by DFT, which in a few left the potential's cell as it was.", "In our tests the cohesive energies of 22 transition metals missed by 0.4 eV per atom on average, and a compound carries its elements' errors in proportion.", "The states at the Fermi level are averaged over about 0.1 eV.", "A label such as Sc1 counts that element's sites, in the structure's order.", "The formation energy is relative to hcp Sc (ferromagnetic in r²SCAN, unlike the real metal; the moments lower that metal by about 40 meV per Sc atom), bcc Ta and graphite.", "Our list of phases has no other structure of this formula, so none was compared."], "values": {"formation_energy_eV_per_atom": -0.697, "energy_above_hull_meV_per_atom": 74, "cohesive_energy_eV_per_atom": 7.19, "band_gap_eV": 0.0, "states_at_fermi_level_per_eV_per_atom": 0.32, "unenhanced_sommerfeld_coefficient_mJ_per_K2_per_mol_of_atoms": 0.75, "density_g_per_cm3": 7.47, "volume_Å3_per_atom": 13.46, "magnetic_order": "none", "formation_energy_with_spin_orbit_eV_per_atom": -0.696, "band_gap_with_spin_orbit_eV": 0.0, "states_at_fermi_level_with_spin_orbit_per_eV_per_atom": 0.32, "dimensions_of_bonding": 3, "is_polar": false, "nearest_neighbours_Å": {"Ta–C": 2.1, "Sc–C": 2.25}, "neighbours": {"Sc1": "6 C (2 at 2.32 and 4 at 2.35 Å), 4 Ta at 3.11 Å and 8 Sc (2 at 3.22, 4 at 3.25 and 2 at 3.28 Å) [ScC₆ octahedron, angles 85 to 95°]", "Sc2": "5 C (2 at 2.25, 1 at 2.37 and 2 at 2.44 Å), 5 Ta (1 at 3.14, 2 at 3.26 and 2 at 3.42 Å) and 7 Sc at 3.19 to 3.28 Å", "Ta": "4 C (1 at 2.10, 2 at 2.12 and 1 at 2.24 Å), 7 Sc at 3.11 to 3.42 Å and 5 Ta (2 at 3.12, 2 at 3.28 and 1 at 3.67 Å)", "C1": "3 Ta (2 at 2.12 and 1 at 2.24 Å) and 3 Sc (1 at 2.32 and 2 at 2.44 Å)", "C2": "1 Ta at 2.10 Å and 5 Sc (2 at 2.25, 2 at 2.35 and 1 at 2.37 Å)"}, "lowest_mixture_of_other_formulas": [{"formula": "Sc2TaC2", "space_group": "C2/c", "share_of_atoms": 0.556, "formation_energy_eV_per_atom": -0.724, "structure_is_from": "Alexandria"}, {"formula": "ScTaC2", "space_group": "R-3m", "share_of_atoms": 0.444, "formation_energy_eV_per_atom": -0.829, "structure_is_from": "OQMD"}], "energy_above_that_mixture_meV_per_atom": 74}, "structure": {"cell": {"a": 10.762, "b": 3.284, "c": 7.991, "beta": 120.91}, "sites": [["Sc", "2a", 0, 0, 0], ["Sc", "4i", 0.1961, 0, 0.8032], ["Ta", "4i", 0.3924, 0, 0.6188], ["C", "4i", 0.1997, 0, 0.3154], ["C", "4i", 0.4082, 0, 0.1178]], "relaxed_in": "r²SCAN", "before_relaxation": {"source": "a calculated one from the Alexandria database", "space_group": "C2/m", "cell": {"a": 10.783, "b": 3.292, "c": 8.003, "beta": 120.79}, "sites": [["Sc", "2a", 0, 0, 0], ["Sc", "4i", 0.1966, 0, 0.8037], ["Ta", "4i", 0.3924, 0, 0.6182], ["C", "4i", 0.1999, 0, 0.3148], ["C", "4i", 0.4079, 0, 0.1174]]}}, "notes_on_the_results": {"notes": ["Through its 6 C, Sc1 shares edges with 8 Sc and 4 Ta, and corners with 4 Sc (Sc–C–Sc 174°) and 2 Ta. Through its 5 C, Sc2 shares edges with 7 Sc and 1 Ta, and corners with 2 Sc (Sc–C–Sc 174°) and 7 Ta. Through its 4 C, Ta shares edges with 3 Sc and 2 Ta, and corners with 8 Sc and 2 Ta (Ta–C–Ta 102°).", "No lower state came from starting with parallel or opposed spins."]}, "run_times": {"relaxation_and_ground_state": ["The learned potential PET-MAD, first guess at the structure, which DFT may not use (9 atoms): 14 s on 4 vCPUs (AMD EPYC).", "r²SCAN single point, 4 runs (9 atoms): from 13 s (288 k-points, light settings) to 16 s (108 k-points, spin-polarised) on 4 vCPUs (Intel Xeon), summing to 58 s.", "r²SCAN single point, 9 runs: from 5 s (9 atoms, 288 k-points, spin-polarised, light settings) to 14 s (18 atoms, 144 k-points, spin-polarised, light settings) on 16 vCPUs, summing to 76 s.", "r²SCAN relaxation (9 atoms, 300 k-points, 7 steps): 6 s on 16 vCPUs (AMD EPYC).", "r²SCAN single point with band energies (9 atoms, 400 k-points, bands at 482 k-points): 7 s on 16 vCPUs (AMD EPYC).", "r²SCAN single point with density of states (9 atoms, 144 k-points, 1,152-point k-mesh for the density of states): 11 s on 16 vCPUs (Intel Xeon).", "r²SCAN+SOC single point with density of states (9 atoms, 144 k-points, 1,152-point k-mesh for the density of states): 19 s on 16 vCPUs (AMD EPYC).", "Together these used 37 vCPU-minutes."]}}